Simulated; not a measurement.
{"formula": "Ag2HgSnSe4", "space_group": "Pmn2_1", "property": "phonon-limited electrical resistivity", "method": {"name": "An attempt at harmonic phonons and their coupling to the electrons by linear response in r²SCAN, without spin–orbit coupling", "program": "dft", "known_error": "In our tests, several metals that have been made had an imaginary phonon in PBEsol, and of the 48 that didn't, three had one in r²SCAN."}, "notes": ["The second relaxation and the linear response have no dispersion forces.", "The remaining notes are on the crystal's structure and ground state.", "r²SCAN+rVV10 puts Cu's and Ag's filled d levels too high, so such a compound's gap is typically 0.6 to 1.1 eV too narrow, and can close."], "structure": {"cell": {"a": 8.386, "b": 7.45, "c": 7.073}, "sites": [["Ag", "4b", 0.2438, 0.1794, 0], ["Hg", "2a", 0, 0.3518, 0.4695], ["Sn", "2a", 0, 0.6678, 0.9791], ["Se", "2a", 0, 0.3489, 0.8529], ["Se", "2a", 0, 0.6828, 0.3408], ["Se", "4b", 0.2554, 0.1562, 0.3665]], "relaxed_in": "r²SCAN+rVV10", "starting_structure": "a measured one from the Crystallography Open Database"}, "values": {"resistivity_300K_microohm_cm": null}, "ground_state": {"method": "r²SCAN+rVV10", "program": "dft", "energy_above_hull_meV_per_atom": 14, "magnetic_order": "none"}, "notes_on_the_results": {"notes": ["No value is given. Its phonons are real at the calculated wavevectors but come out imaginary between them, as they do in a crystal that is nearly unstable, or on a mesh that is too coarse. One such is 0.4i meV, at q = (0, 0.12, 0) in the reciprocal axes of the cell that is given, which may be a real instability or the interpolation's fault. There were 2 runs, in which the phonons' mesh, the k-points and the Fermi surface's mesh stood for supercells of the following widths. At 11, 34 and 90 Å, some phonons came out imaginary between the calculated wavevectors. At 13, 27 and 107 Å, the same happened. No larger mesh was tried, by our limits on a calculation's memory and time. For the linear response, the crystal was first relaxed again in r²SCAN, where its volume is 2.0% larger. Spin–orbit coupling is left out, which may matter with Hg."]}, "run_times": {"this_property": ["r²SCAN single point (16 atoms, 24 k-points): 13 s on 4 vCPUs (AMD EPYC 9R45).", "r²SCAN single point (16 atoms, 200 k-points): 26 s on 16 vCPUs (AMD EPYC).", "r²SCAN relaxation (16 atoms, 96 k-points, 5 steps): 61 s on 4 vCPUs (Intel Xeon 6975P-C).", "r²SCAN DFPT electron–phonon coupling with its ground state, Boltzmann resistivity and Eliashberg equations, stopped early after an imaginary phonon, 2 runs (16 atoms, 4-point q-mesh): 78 min (32 k-points) and 2.4 h (108 k-points) on 60 vCPUs (Intel Xeon).", "Together these used 224 vCPU-hours."]}}